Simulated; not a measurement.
{"material": "amorphous In₆₁Zn₃₀Sn₉ oxide", "nominal_atomic_percent": {"In": 25.47, "O": 58.25, "Sn": 3.76, "Zn": 12.53}, "how_its_cells_were_made": "The learned potential PET-MAD-S 1.6 cooled 6 melts of about 102 atoms (starting temperature 3100 to 3400 K) at 69 to 640 K/ps, with its pressure corrected to DFT's, to 45% of their starting temperature, and then to 300 K in a few ps. VASP, in r²SCAN+rVV10 without spin, then relaxed each glass's atoms and volume at 0 K. Springs kept the hot anions from pairing. So fast a quench leaves more disorder than a real glass has, and the composition may really crystallise or unmix.", "cell": "Number 6 of 6. One cell's values scatter about the glass's.", "atoms_in_the_cell": {"In": 26, "O": 60, "Sn": 4, "Zn": 13}, "structure": {"method": "A learned potential's quench, last relaxed in r²SCAN+rVV10 by our DFT code.", "cubic_cell_side_angstrom": 10.915, "positions_angstrom": {"In": [[5.24, 1.52, 3.72], [1.6, 6.05, 8.18], [5.25, 8.78, 3.88], [0.72, 2.78, 9.7], [4.37, 8.02, 9.02], [3.97, 4.86, 4.08], [1.07, 4.02, 5.59], [7.27, 6.34, 4.19], [5.15, 7.05, 1.14], [6.34, 2.08, 10.21], [0.67, 9.26, 8.08], [2.18, 9.89, 2.85], [6.67, 5.39, 9.12], [3.72, 3.31, 8.62], [7.87, 9.29, 10.27], [1.1, 2.16, 3.05], [1.81, 7.73, 0.28], [6.43, 2.94, 6.85], [10.7, 5.42, 2.64], [8.8, 3.34, 4.31], [9.88, 8.88, 2.85], [9.12, 0.35, 8.21], [1.93, 7.74, 5.39], [7.92, 0.61, 2.3], [9.65, 6.08, 6.51], [3.19, 10.88, 9.32]], "O": [[10.45, 10.48, 6.73], [10.22, 3.27, 2.68], [2.15, 0.01, 0.5], [7.51, 0.42, 9.74], [10.48, 10.14, 9.62], [2.24, 5.77, 4.94], [0.2, 1.93, 5.08], [10.32, 5.02, 4.69], [3.6, 6.63, 10.62], [8.76, 7.58, 0.0], [5.99, 10.6, 2.69], [8.19, 7.21, 5.75], [3.2, 7.09, 7.36], [2.56, 1.87, 9.7], [4.25, 5.35, 2.08], [2.43, 8.88, 9.51], [5.21, 1.81, 8.31], [5.14, 4.59, 7.73], [8.26, 3.95, 6.27], [2.49, 3.27, 4.19], [0.7, 9.01, 4.2], [7.44, 1.7, 4.05], [5.78, 8.64, 10.71], [8.64, 6.01, 8.45], [4.69, 9.9, 8.14], [7.99, 9.39, 8.19], [7.44, 4.59, 3.19], [4.93, 2.64, 2.06], [7.55, 2.39, 1.06], [6.55, 7.6, 2.61], [0.17, 4.79, 7.33], [7.53, 1.04, 6.88], [6.54, 5.57, 0.34], [7.38, 3.42, 8.92], [9.39, 5.21, 1.0], [0.61, 8.91, 1.42], [4.61, 0.81, 5.54], [5.2, 6.52, 4.81], [10.05, 4.08, 9.8], [5.14, 3.39, 5.11], [2.01, 3.13, 1.25], [5.98, 7.11, 8.08], [3.83, 8.7, 2.01], [0.47, 7.52, 6.91], [3.35, 9.14, 4.77], [4.76, 0.6, 10.84], [9.26, 6.97, 3.01], [6.26, 9.4, 5.57], [2.16, 10.72, 7.41], [1.45, 5.94, 1.42], [10.45, 2.0, 8.11], [0.33, 0.27, 2.65], [2.12, 4.54, 9.58], [3.11, 0.88, 2.85], [9.0, 10.14, 1.16], [8.88, 10.34, 3.96], [0.49, 7.03, 9.67], [4.46, 3.55, 10.65], [2.29, 2.93, 7.03], [10.53, 1.74, 0.23]], "Sn": [[2.98, 4.8, 0.57], [0.08, 10.77, 0.57], [9.75, 6.04, 10.11], [3.43, 1.72, 0.95]], "Zn": [[3.86, 10.19, 6.36], [9.33, 3.2, 0.77], [7.13, 8.28, 6.94], [3.49, 2.31, 5.71], [9.22, 3.57, 8.04], [10.57, 10.84, 4.83], [0.9, 1.25, 6.87], [5.09, 9.99, 1.06], [6.29, 0.01, 8.04], [6.3, 3.98, 1.68], [7.51, 10.87, 5.26], [7.99, 6.54, 1.47], [4.84, 6.2, 6.67]]}}, "density": {"method": "The volume that VASP's r²SCAN+rVV10 gave after the learned potential's quench.", "known_error": "It was 4% from the measured density (root mean square) in 45 oxide glasses and dense films.", "g_per_cm3": 6.73}, "thermal_conductivity": {"method": "Calculated by the harmonic theory of Allen and Feldman, in r²SCAN+rVV10 without spin, by our plane-wave PAW DFT code. That relaxed the cell's atoms again at its volume, to 0.003 eV/Å, and found its force constants by perturbation theory, at 500 eV and Γ. They were interpolated to 4×4×4 wavevectors, with the long-ranged forces of the Born charges. A mode's diffusivity sums its couplings to the others by the heat flux, and we gave that sum's delta function a Gaussian's standard deviation of 0.95 meV, which is four spacings of the lower half of the modes. The modes have Bose–Einstein statistics, and the structure is frozen at every temperature. Anharmonicity, the long free paths of sound waves, any electrons' heat and a film's interfaces are left out.", "known_error": "It usually reads low, and it failed its check on films. For about 55 bulk oxide glasses at room temperature, it gave a median 0.8 of the measured value, and 0.65 to 1.1 for eight in ten. About a quarter of those were measured as diffusivities, which we multiplied by our own heat capacities. For 19 oxide and nitride films the median was 0.8 too, but that range was 0.5 to 1.6, and it predicted the changes between one laboratory's films no better than assuming none. In–Zn and In–Ga–Zn oxides read 0.45 to 0.75, and no oxide of Hf or Zr could be checked. Other temperatures are nearly unchecked, and the cold values can be much lower still, as Si₃N₄'s was at 100 K.", "cautions": ["Some of these results are doubtful; see the notes after them."], "at_300_k_w_per_m_k": 0.83, "along_x_y_and_z_at_300_k_w_per_m_k": [0.794, 0.84, 0.856], "by_temperature_w_per_m_k": {"100 K": 0.475, "150 K": 0.62, "200 K": 0.719, "250 K": 0.785, "300 K": 0.83, "400 K": 0.884, "500 K": 0.912, "600 K": 0.929}, "notes_on_the_results": {"cautions": ["In this cell, the Bragg reflections are near or over our limit for a glass, so there may be some crystalline order."]}}, "dielectric_response": {"method": "Perturbation theory in r²SCAN+rVV10 by our DFT code, on a shifted 2×2×2 mesh, with the ions' part from the harmonic modes at Γ. One soft mode can dominate that part in a cell.", "known_error": "These weren't themselves checked against measurements. In 356 oxide cells both constants were a median 2% above those of a method in VASP, whose static constant erred by about 25% against measured oxides. That one was 1.6 to 1.8 times too high for five of nine films with much La or Zr, and only 0.4 to 0.6 of the four highest measured constants, those of Nb₂O₅, SrTa₂O₆, LaLuO₃ and a bismuth borate.", "electronic_dielectric_constant": 4.59, "static_dielectric_constant": 17.0, "mean_born_charges_e": {"In": 3.27, "O": -2.16, "Sn": 4.0, "Zn": 2.18}}, "notes_on_the_results": {"remarks": ["2 of the 6 melts showed Bragg peaks at first, and ended amorphous only when cooled again, faster."]}, "run_times": ["r²SCAN+rVV10 relaxation, perturbation theory with a field and Allen–Feldman sums in our DFT code (103 atoms): 812 s on 16 vCPUs (AMD EPYC)."]}